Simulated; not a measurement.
{"formula": "Tl2Zr3OF12", "space_group": "R-3m", "property": "surface energy and band edges", "of": {"face": "(0 1 -1 2)", "terminations": ["Tl2F2, with 2 F at 0.47 Å, Zr at 0.93 Å, F at 1.10 Å, TlF2 at 1.66 Å and F at 1.84 Å beneath it as cut", "2 F, with Zr at 0.45 Å, F at 0.63 Å, TlF2 at 1.19 Å and 3 F at 1.42 Å beneath it as cut"]}, "method": {"name": "r²SCAN on a slab, with HSE06 for the band edges that are marked so", "program": "dft", "known_error": "In our tests on ten faces, ionisation energies were on average 0.4 eV off in HSE06 and 0.8 in r²SCAN, and up to 1.1 and 1.7 too low (MgO), and seven faces' affinities 0.3 and 0.4 eV off on average, and up to 0.9 and 1.2; the surface energy is untested."}, "notes": ["The slab's two sides differ, so its energy and stress are their means, and any pair of numbers is in the order of the terminations.", "The slab is bare and stoichiometric. A learned potential (PET-OMat) chose its cut and starting positions, from which r²SCAN relaxed it, with its middle held. A reconstruction may have been missed.", "The remaining notes are on the crystal's structure and ground state.", "The gap of a halide in r²SCAN is typically 25 to 35% too narrow, by our tests."], "caution": "Some of these results are doubtful; see the notes after them.", "structure": {"cell": {"a": 7.742, "c": 29.855}, "sites": [["Tl", "3a", 0, 0, 0], ["Tl", "3b", 0, 0, 0.5], ["Tl", "6c", 0, 0, 0.1387], ["Zr", "18h", 0.1511, 0.8489, 0.2729], ["O", "6c", 0, 0, 0.2878], ["F", "18f", 0.3517, 0, 0], ["F", "18h", 0.1118, 0.8882, 0.5947], ["F", "18h", 0.1435, 0.8565, 0.2062], ["F", "18h", 0.1645, 0.8355, 0.9254]], "relaxed_in": "r²SCAN", "starting_structure": "a measured one from the Crystallography Open Database", "slab": {"atoms": 108, "thickness_A": 18.3, "surface_cell": {"a": 7.74, "b": 10.91, "gamma": 90.0}}}, "values": {"mean_surface_energy_J_per_m2": 0.45, "ionisation_energy_eV": [6.85, 8.24], "electron_affinity_eV": [2.04, 3.43], "ionisation_energy_hse06_eV": [7.26, 8.73], "electron_affinity_hse06_eV": [1.57, 3.03], "mean_tensile_surface_stress_averaged_over_directions_N_per_m": 0.5, "outer_atoms_move_out_from_slab_middle_A": [{"Tl": 0.16, "F": 0.39}, {"F": -1.38}]}, "ground_state": {"method": "r²SCAN", "program": "dft", "energy_above_hull_meV_per_atom": 0, "magnetic_order": "none"}, "notes_on_the_results": {"notes": ["Relaxing moves F atoms by up to 2.7 Å, so the values are of a face that has rearranged, and may no longer end as it was cut.", "The cut breaks 11.8 Tl–F (2.72 to 3.20 Å) and 7.1 Zr–F (2.15 to 2.16 Å) bonds per nm², besides 3.6 Tl–F (3.13 Å) contacts, for the two new faces together.", "The values leave out spin–orbit coupling, which takes the crystal's gap from 4.80 to 4.74 eV, and can move both band edges."]}, "run_times": {"this_property": ["The learned potential PET-OMat, first guess at the structure, which DFT may not use (36 atoms): 9 s on 4 vCPUs (AMD EPYC).", "The learned potential PET-OMat, screening and relaxations of candidate slabs, 5 runs: from 57 s (at most 128 atoms, 1 face) to 7.8 min (at most 200 atoms, 4 faces) on 16 vCPUs, summing to 21 min.", "r²SCAN relaxation in a fixed cell, 4 runs (6 k-points, cell with vacuum): from 73 s (108 atoms, 7 steps) to 7.0 min (180 atoms, 8 steps) on 16 vCPUs, summing to 12 min.", "r²SCAN single point, 19 runs: from 10 s (72 atoms, 4 k-points, cell with vacuum) to 4.7 min (108 atoms, 49 k-points, cell with vacuum) on 16 vCPUs, summing to 28 min.", "r²SCAN single point, 4 runs (36 atoms): from 21 s (3×3×3 k-mesh) to 69 s (30 k-points) on 4 vCPUs (Intel Xeon), summing to 3.0 min.", "r²SCAN single point with band energies, 2 runs (6 k-points, bands at 14 k-points, cell with vacuum): 2.1 min (108 atoms) and 5.7 min (180 atoms) on 16 vCPUs (Intel Xeon).", "r²SCAN single point with band energies (36 atoms, 16 k-points, bands at 1 k-point): 19 s on 4 vCPUs (Intel Xeon).", "HSE06 single point with band energies (36 atoms, 16 k-points, bands at 1 k-point): 20 s on 16 vCPUs (AMD EPYC).", "HSE06 single point, 2 runs (cell with vacuum): 72 s (72 atoms, 4 k-points) and 2.3 min (108 atoms, 2 k-points) on 16 vCPUs.", "Together these used 20 vCPU-hours.", "These runs were for 6 cuts of its faces together."]}}